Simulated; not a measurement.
{"film": "amorphous Al₃O₃N", "guest": "Cd", "charge": "+2", "method": "Plane-wave PAW DFT in our DFT code, at Γ, in fixed periodic cells with one added atom of the guest. Many starts were proposed by a learned potential, and r²SCAN found every structure here, with a cutoff of 330 eV, coarse grids and a held total spin. Energies are single points at those structures, with a free spin and the program's search for lower electronic states, in r²SCAN, r²SCAN+rVV10 and PBEsol at 570 eV, and in HSE06 and DD-PBE0 at 510 eV. (The cutoffs are smooth, and the program's warnings quote their upper ends, 10% higher.) Another method may prefer another site, spin or path than r²SCAN's. DD-PBE0 is PBE0 with 1/ε∞ of exact exchange, here 0.31. A full shell with a wide gap was tested for a magnetic state only in r²SCAN. There is no spin–orbit coupling, and no thermal or zero-point term. A cell's highest filled and lowest empty Kohn–Sham levels are given where they lie at the guest, shifted for its images, which can put them outside the gap.", "cells": "The film is modelled by 6 periodic cells, with no surface, which were chosen from 12 for a low energy and a wide gap. First the learned potential PET-MAD-S 1.6 quenched them from the melt at a median rate of about 60 K/ps, with springs to keep hot anions from pairing. r²SCAN, in an earlier build of our DFT code, then aged each by keeping whichever of over 100 local disturbances lowered it, and r²SCAN+rVV10 relaxed it to zero stress. This record uses 2 of them.", "check_against_measurements": "This film and charge haven't been checked. In the method's main check, which it missed, singly charged ions' barriers in SiO₂ and As₂Se₃ were about a quarter too low. Six looser comparisons were from 56% too low to 31% too high, and four disputed or doubtful measurements were missed by factors of 2 to 9.", "known_errors": "Cells' barriers scatter by a median 21% of their mean. A missed chain leaves a barrier too high, and a missed site too low. Searched twice as hard from another seed, 11 barriers under 2.8 eV moved by a mean of 7% (37% at worst). Higher ones are usually too high: 11 moved by a mean of 12% (39% at worst), mostly downwards. The RPA, at r²SCAN's structures, differed from 113 full shells' barriers by a mean of 4%, and VASP's r²SCAN from 14 barriers by 1%. In cells four times as large, 9 barriers at charge +1 moved by a mean of 1.4%, and 3 other saddles weren't found again. Real films have rarer and deeper traps, and other defects, than a few small cells do.", "film_alone": {"atoms_in_a_cell": {"Al": 48, "N": 16, "O": 48}, "density_g_per_cm3": 3.19, "r²SCAN_permittivity_at_Γ_as_a_median_of_three_cells": {"static": 8.93, "optical": 3.19}, "gap_at_Γ_eV": {"r²SCAN": 3.8, "r²SCAN+rVV10": 3.74, "PBEsol": 3.14, "HSE06": 4.7, "DD-PBE0": 5.99}}, "definitions": "A cell's barrier is the highest top on the lowest chain of hops found that takes the guest from its lowest site to a site at least 10 Å away, and counts from the lowest site. The search, in r²SCAN, pulled the guest from the low sites in many directions, ran elastic bands between some of them, converged the saddles that mattered, and relaxed to both sides of each. The other methods were run only at the first site and r²SCAN's one or two highest tops, so they can miss their own highest. It's that atom's own barrier, with no field and no other defect. The charge is the whole cell's, and the barrier has no correction for its images. The film's strain energy is that of its atoms as they stand, with the guest taken away, over the untouched film. Its lasting change compares the last site with the first, each emptied and relaxed. Two of the film's atoms count as bonded up to 0.33 Å over their covalent radii's sum, unless both are Si, Ge, B or P and they share two or more N, O or C neighbours. A bond is listed as broken or made only if their distance also changes by over 0.5 Å, and a metal's contacts with metals, Si or Ge aren't listed.", "this_charge's_mean_energy_over_the_stablest_at_mid-gap_eV": {"r²SCAN": 0.0, "HSE06": 0.0}, "methods_spread_percent_of_r²SCAN's": 6, "methods_agree_on_the_cells'_order": false, "by_cell": {"cell 1": {"search": "5 paths that a learned potential proposed, 251 pulls and 11 bands met 87 sites and 37 converged saddles, in 8,996 force calls, of which the last 4,810 gained little or nothing.", "r²SCAN": {"lowest_site": {"film's_bonds_changed": {"broken": {"Al–N": 1, "Al–O": 1}, "made": {"Al–O": 2, "Al–N": 1}}, "neighbours_Å": "O 2.12, O 2.18, N 2.36, N 2.40", "guest's_Bader_charge_e": 1.22, "cell's_moment_μB": 0, "film's_strain_energy_eV": 1.56, "atoms_within_3.6_Å_of_the_guest_xyz": "O 0.18 -1.81 -1.09; O -0.75 -0.08 2.05; N 1.96 0.72 1.10; N -0.99 0.95 -1.97; O 0.29 2.71 -0.15; Al 2.85 0.29 -0.54; O -2.03 1.97 0.75; Al 0.57 2.13 -1.97; Al 0.74 0.86 2.78; Al -2.35 1.80 -0.99; Al 1.96 2.46 0.27; Al -2.34 0.77 2.00; Al -1.02 -1.95 2.31; Al -1.30 -2.79 -0.96; Al -0.88 -0.84 -3.00; N -2.03 -2.44 0.74; N 2.34 1.79 -1.44; O 0.74 -2.31 2.24; O 2.82 -1.14 -1.53; Al 1.56 -2.16 -2.16; Al -0.78 3.22 1.16"}, "highest_top": {"distance_from_the_lowest_site_Å": 8.6, "film's_bonds_changed_since_then": {"broken": {"Al–O": 7, "Al–N": 2}, "made": {"Al–N": 1, "Al–O": 3}}, "neighbours_Å": "O 2.10, O 2.16, N 2.19, O 2.34, O 2.42, Al 2.55", "guest's_Bader_charge_e": 1.19, "cell's_moment_μB": 0, "highest_filled_level": {"over_the_film's_valence_edge_eV": -0.92, "share_on_the_guest": 0.05}, "film's_strain_energy_eV": 4.8, "atoms_within_3.6_Å_of_the_guest_xyz": "O -1.79 0.46 1.00; O 0.53 1.72 -1.20; N -0.27 -2.09 -0.60; O 1.34 -1.15 1.53; O 1.75 -0.57 -1.57; Al 1.57 -1.99 -0.29; Al -1.99 2.01 0.14; Al 0.44 0.75 -2.71; O -0.95 -0.44 -2.65; O 0.07 1.13 2.66; Al 1.70 0.45 2.43; Al -2.80 -1.09 0.75; Al -1.30 -0.02 2.89; N 2.48 1.65 1.19; Al 1.92 2.53 -0.52; O -2.26 1.78 -1.56; Al -0.55 -2.17 -2.39; O -1.79 -1.60 2.34; O -3.33 -0.62 -0.89; Al 3.39 -0.14 -0.96; Al -1.08 -3.40 0.32"}, "hops": [{"top_eV": 2.54, "neighbours_at_the_top_Å": "O 2.07, O 2.11, O 2.30, N 2.57, Al 2.62", "next_site_eV": 1.01, "neighbours_there_Å": "O 2.19, O 2.25, O 2.26, O 2.27, O 2.48, N 2.51, Al 2.75", "guest_moves_Å": 5.0, "film's_largest_move_Å": 0.9, "lesser_sites_passed": 5}, {"top_eV": 2.71, "neighbours_at_the_top_Å": "O 2.17, O 2.17, O 2.22, O 2.24, N 2.46, Al 2.81", "next_site_eV": 0.69, "neighbours_there_Å": "O 2.10, N 2.20, O 2.27, O 2.40", "guest_moves_Å": 2.0, "film's_largest_move_Å": 2.0, "lesser_sites_passed": 1}, {"top_eV": 2.89, "neighbours_at_the_top_Å": "O 2.12, O 2.13, O 2.37, O 2.39, O 2.43, N 2.65, N 2.73", "next_site_eV": 2.22, "neighbours_there_Å": "O 2.09, O 2.15, N 2.19, O 2.31, O 2.43, Al 2.56", "guest_moves_Å": 3.3, "film's_largest_move_Å": 1.4, "lesser_sites_passed": 1}, {"top_eV": 3.15, "neighbours_at_the_top_Å": "O 2.10, O 2.16, N 2.19, O 2.34, O 2.42, Al 2.55", "next_site_eV": 0.87, "neighbours_there_Å": "O 2.06, N 2.09, O 2.26, O 2.27, O 2.41, Al 2.49", "guest_moves_Å": 0.3, "film's_largest_move_Å": 2.3, "lesser_sites_passed": 3}, {"top_eV": 2.1, "neighbours_at_the_top_Å": "O 2.15, O 2.21, N 2.26, N 2.30, O 2.46, Al 2.47, Al 2.71", "next_site_eV": 1.21, "neighbours_there_Å": "N 2.10, O 2.15, N 2.27, O 2.27, O 2.36, Al 2.60", "guest_moves_Å": 3.1, "film's_largest_move_Å": 1.1, "lesser_sites_passed": 1}, {"top_eV": 2.97, "neighbours_at_the_top_Å": "N 2.05, O 2.07, O 2.42, N 2.44, Al 2.50, Al 2.53, O 2.62", "next_site_eV": 2.52, "neighbours_there_Å": "O 2.18, N 2.22, O 2.29, O 2.31, O 2.34, O 2.35, Al 2.41, N 2.69", "guest_moves_Å": 2.9, "film's_largest_move_Å": 0.6}], "film's_bonds_changed_at_the_end": {"broken": {"Al–O": 5, "Al–N": 2}, "made": {"Al–O": 4, "Al–N": 1}}, "lasting_change_in_the_film_eV": -0.44}}, "cell 2": {"search": "4 paths that a learned potential proposed, 370 pulls and 20 bands met 81 sites and 26 converged saddles, in 11,301 force calls, of which the last 4,965 gained little or nothing.", "r²SCAN": {"lowest_site": {"film's_bonds_changed": {"broken": {"Al–O": 6, "Al–N": 1}, "made": {"Al–O": 5}}, "neighbours_Å": "O 2.17, N 2.18, O 2.35, O 2.41, O 2.42", "guest's_Bader_charge_e": 1.26, "cell's_moment_μB": 0, "film's_strain_energy_eV": 3.83, "atoms_within_3.6_Å_of_the_guest_xyz": "O -1.90 1.05 -0.06; N 0.60 -2.09 0.11; O 1.62 0.01 1.71; O -0.01 2.39 0.27; O 1.43 1.11 -1.60; O -1.70 -0.77 -2.01; Al 0.25 2.33 -1.51; Al 1.38 -1.71 1.75; O -0.47 -1.20 2.67; Al -3.02 -0.21 -0.39; Al 1.78 -2.19 -1.30; N -2.62 -1.93 0.31; Al 1.49 1.52 2.52; Al -1.83 2.67 0.72; Al -1.85 -2.06 2.01; O 0.78 -1.89 -2.78; O -0.89 1.94 -2.77; Al -1.89 -2.49 -1.57; O 3.16 -1.03 -1.14; Al -1.19 0.25 -3.37"}, "highest_top": {"distance_from_the_lowest_site_Å": 7.2, "film's_bonds_changed_since_then": {"broken": {"Al–O": 9}, "made": {"Al–O": 10, "Al–N": 1}}, "neighbours_Å": "O 2.09, O 2.23, O 2.29, O 2.59, Al 3.15", "guest's_Bader_charge_e": 1.23, "cell's_moment_μB": 0, "lowest_empty_level": {"over_the_film's_valence_edge_eV": 2.13, "share_on_the_guest": 0.29}, "film's_strain_energy_eV": 3.93, "atoms_within_3.6_Å_of_the_guest_xyz": "O 1.88 -0.62 0.67; O -1.72 1.16 -0.82; O -1.79 -1.42 0.11; O 0.26 -2.42 -0.88; Al -0.55 -2.54 0.69; Al 2.65 -0.25 -0.89; Al -1.31 2.51 0.35; N 2.13 1.53 -1.40; O -0.06 -1.89 2.34; Al -2.86 -0.37 -0.87; O -1.16 1.91 2.03; N 1.75 1.81 1.88; Al 1.81 2.57 0.13; O -0.18 1.29 -3.07; Al 2.67 0.25 2.06; Al -1.62 2.02 -2.46; N 0.23 3.54 0.46"}, "hops": [{"top_eV": 1.09, "neighbours_at_the_top_Å": "O 2.27, N 2.27, O 2.28, O 2.34, O 2.62", "next_site_eV": 0.79, "neighbours_there_Å": "O 2.22, N 2.25, O 2.29, O 2.40, O 2.45", "guest_moves_Å": 0.5, "film's_largest_move_Å": 1.0}, {"top_eV": 1.58, "neighbours_at_the_top_Å": "O 2.09, O 2.11, O 2.43, N 2.43, O 2.44", "next_site_eV": 1.32, "neighbours_there_Å": "O 2.10, O 2.18, O 2.37, O 2.41, N 2.50", "guest_moves_Å": 2.3, "film's_largest_move_Å": 1.2, "lesser_sites_passed": 1}, {"top_eV": 2.83, "neighbours_at_the_top_Å": "O 2.02, O 2.05, O 2.24, O 2.39", "next_site_eV": 0.04, "neighbours_there_Å": "O 2.19, N 2.22, O 2.24, O 2.53, O 2.55", "guest_moves_Å": 3.9, "film's_largest_move_Å": 0.6, "lesser_sites_passed": 1}, {"top_eV": 3.13, "neighbours_at_the_top_Å": "O 2.09, O 2.23, O 2.29, O 2.59, Al 3.15", "next_site_eV": 0.79, "neighbours_there_Å": "O 2.22, N 2.25, O 2.29, O 2.40, O 2.45", "guest_moves_Å": 7.4, "film's_largest_move_Å": 1.4, "lesser_sites_passed": 3}], "film's_bonds_changed_at_the_end": {"broken": {"Al–O": 3, "Al–N": 1}, "made": {"Al–N": 1, "Al–O": 4}}, "lasting_change_in_the_film_eV": -0.19}}}, "doubts": ["Some of these results are doubtful; see the notes after them."], "notes_on_the_results": {"doubts": ["In cell 1 the guest leaves the film damaged, so a lower way probably exists, which may be a collective one.", "In the single step over the highest top in cell 1, one of the film's atoms moves 1.9 Å, and the guest only 0.3 Å. That may be what frees the guest, or a lower chain may avoid it."]}, "run_times": ["further relaxations at one charge, in r²SCAN at the searches' cutoff, in our DFT code, 2 runs (113 atoms): 52 s each on one H100.", "a stretch of the search for hops, in r²SCAN at the searches' cutoff, in our DFT code, 4 runs (113 atoms): 273 to 737 s each on one H100.", "searches for saddles and their ends with a learned potential, and not DFT, 4 runs (113 atoms): 272 to 426 s each on one shared H100.", "saddles from proposed paths, in r²SCAN at the searches' cutoff, in our DFT code, 2 runs (113 atoms): 66 to 71 s each on one H100.", "bands that could complete a lower chain, in r²SCAN at the searches' cutoff, in our DFT code, 2 runs (113 atoms): 16 to 40 s each on one H100.", "single points in r²SCAN, with the search for lower states, in our DFT code, 8 runs (112 to 113 atoms): 85 to 279 s each on 8 vCPUs (AMD EPYC 9755).", "single points in r²SCAN, then r²SCAN+rVV10, then PBEsol, with the search for lower states, in our DFT code, 5 runs (113 atoms): 75 to 106 s each on 8 vCPUs (AMD EPYC 9755).", "single points in HSE06, then DD-PBE0, with the search for lower states, in our DFT code, 5 runs (113 atoms): 16 to 21 s each on one H100.", "relaxations of the film with the guest taken out, in r²SCAN at the searches' cutoff, in our DFT code, 2 runs (112 atoms): 293 to 297 s each on 4 vCPUs (AMD EPYC 9755)."]}